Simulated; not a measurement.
{"formula": "Rb2CuScBr6", "space_group": "Fm-3m", "property": "effective masses", "method": {"name": "r²SCAN+rVV10 without spin–orbit coupling or phonons, as the bare bands' conductivity masses, averaged over each edge's carriers at 300 K", "program": "The DFT code and BoltzTraP2 26.3.1"}, "notes": ["The distance to the next band is the least at one k-point, among the states within 0.1 eV of the edge.", "Spin–orbit coupling splits a degenerate valence top, and in our tests on nine cubic crystals made the holes' density-of-states mass 1.8 times lighter.", "The remaining notes are on the crystal's structure and ground state.", "r²SCAN binds monovalent Cu in halides too weakly against divalent Cu and the metal, by 0.3 to 0.5 eV for each Cu atom in our tests against measurement. So it makes the real CuCl, CuBr and CuI unstable, and halides with less Cu too stable.", "r²SCAN+rVV10 puts Cu's and Ag's filled d levels too high, so such a compound's gap is typically 1 to 2 eV too narrow, and can close."], "caution": "Some of these results are doubtful; see the notes after them.", "structure": {"cell": {"a": 10.541}, "sites": [["Rb", "8c", 0.25, 0.25, 0.25], ["Cu", "4a", 0, 0, 0], ["Sc", "4b", 0.5, 0.5, 0.5], ["Br", "24e", 0.2495, 0, 0]], "relaxed_in": "r²SCAN+rVV10", "starting_structure": "a calculated one from the Open Quantum Materials Database"}, "values": {"electron_mass_mₑ": 4.9, "electron_density_of_states_mass_mₑ": 15, "effective_density_of_conduction_states_at_300_K_per_cm3": 1.5e+21, "conduction_bottom_at": "Γ", "distance_to_the_next_conduction_band_eV": 0.0, "hole_mass_mₑ": 1.6, "hole_density_of_states_mass_mₑ": 10, "effective_density_of_valence_states_at_300_K_per_cm3": 8.2e+20, "valence_top_at": "L", "distance_to_the_next_valence_band_eV": 0.0}, "ground_state": {"method": "r²SCAN+rVV10", "program": "dft", "energy_above_hull_meV_per_atom": 36, "magnetic_order": "none"}, "notes_on_the_results": {"notes": ["Three bands meet at the conduction bottom, to within 5 meV.", "Two bands meet at the valence top, to within 5 meV.", "HSE06 puts the conduction bottom at X, so the electrons' masses may differ from these.", "The gap of these bands, 2.03 eV, is well under HSE06's with spin–orbit coupling, 3.47, so their edges may be other states than the real ones, or have other shapes."], "on_the_method": {"known_error": "We have no test on bands as narrow as its electrons', whose masses depend strongly on the functional, and whose real carriers often hop as small polarons."}}, "run_times": {"this_property": ["r²SCAN+rVV10 single point with band energies, 2 runs (10 atoms, 3×3×3 k-mesh): 5 s (bands at 16 k-points) and 9 s (bands at 51 k-points) on 4 vCPUs (Intel Xeon).", "r²SCAN+rVV10 single point with band energies, 4 runs (10 atoms, 3×3×3 k-mesh): from 8 s (bands at 248 k-points) to 23 s (bands at 320 k-points) on 16 vCPUs, summing to 58 s.", "BoltzTraP2, band interpolation and Boltzmann transport (10 atoms, 6 bands, 371 irreducible k-points): 14 s on 4 vCPUs (AMD EPYC).", "Together these used 17 vCPU-minutes."]}}